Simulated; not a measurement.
{"formula": "MgB12C2", "space_group": "Imma", "property": "infrared spectrum", "method": {"name": "r²SCAN, from the harmonic vibrations at Γ and the Born charges", "program": "dft", "known_error": "In our tests of r²SCAN on 200 measured infrared and Raman lines of 41 crystals, half of the frequencies were within 1.6% and nine in ten within 7%, soft ones worst, but no intensity was compared with a measurement."}, "notes": ["By symmetry, the optical modes are 13Ag + 9B1g + 10B2g + 13B3g, seen in Raman spectra alone; 12B1u + 12B2u + 9B3u, seen in infrared spectra alone; and 9Au, seen in neither.", "The lines are at their harmonic, transverse frequencies. Stability away from Γ wasn't calculated. Intensities are areas, averaged over directions and for a mole of the formula as it's written. A relative one has the largest as 100, and is null where symmetry forbids the line. Brackets give the direction of the field that is absorbed. Only the main shares of the kinetic energy are given. A line with no motion named may still stretch bonds.", "The remaining notes are on the crystal's structure and ground state.", "The gap in r²SCAN is typically 20 to 30% too narrow, by our tests."], "caution": "Some of these results are doubtful; see the notes after them.", "structure": {"cell": {"a": 5.603, "b": 9.802, "c": 7.916}, "sites": [["Mg", "4e", 0, 0.25, 0.1379], ["B", "8h", 0, 0.0936, 0.6814], ["B", "8h", 0, 0.1671, 0.4794], ["B", "16j", 0.1615, 0.0641, 0.3396], ["B", "16j", 0.2396, 0.085, 0.948], ["C", "8h", 0, 0.1619, 0.871]], "relaxed_in": "r²SCAN", "starting_structure": "a calculated one from the Materials Project"}, "values": {"infrared_active_lines": 33, "strongest_line_cm-1": 970, "its_intensity_km_per_mol": 478, "total_intensity_km_per_mol": 2507, "highest_polar_longitudinal_frequency_cm-1": 1241, "lines": [{"frequency_cm-1": 146, "symmetry": "B3u (∥ a)", "relative_intensity": 65, "raman_active": false, "kinetic_energy": "Mg 86%"}, {"frequency_cm-1": 200, "symmetry": "B2g", "relative_intensity": null, "raman_active": true, "kinetic_energy": "Mg 98%"}, {"frequency_cm-1": 206, "symmetry": "B3g", "relative_intensity": null, "raman_active": true, "kinetic_energy": "Mg 99%"}, {"frequency_cm-1": 241, "symmetry": "B2u (∥ b)", "relative_intensity": 85, "raman_active": false, "kinetic_energy": "Mg 85%"}, {"frequency_cm-1": 249, "symmetry": "Ag", "relative_intensity": null, "raman_active": true, "kinetic_energy": "Mg 93%"}, {"frequency_cm-1": 266, "symmetry": "B1u (∥ c)", "relative_intensity": 62, "raman_active": false, "kinetic_energy": "Mg 84%"}, {"frequency_cm-1": 386, "symmetry": "Ag", "relative_intensity": null, "raman_active": true, "kinetic_energy": "B 93%"}, {"frequency_cm-1": 397, "symmetry": "B2g", "relative_intensity": null, "raman_active": true, "kinetic_energy": "B 98%"}, {"frequency_cm-1": 397, "symmetry": "B1g", "relative_intensity": null, "raman_active": true, "kinetic_energy": "B 98%"}, {"frequency_cm-1": 434, "symmetry": "Au", "relative_intensity": null, "raman_active": false, "kinetic_energy": "B 88%"}, {"frequency_cm-1": 450, "symmetry": "B1g", "relative_intensity": null, "raman_active": true, "kinetic_energy": "B 88%"}, {"frequency_cm-1": 452, "symmetry": "B3g", "relative_intensity": null, "raman_active": true, "kinetic_energy": "B 70%, C 30%"}, {"frequency_cm-1": 459, "symmetry": "B1u (∥ c)", "relative_intensity": 4, "raman_active": false, "kinetic_energy": "B 84%, C 15%"}, {"frequency_cm-1": 519, "symmetry": "B3g", "relative_intensity": null, "raman_active": true, "kinetic_energy": "C 50%, B 50%"}, {"frequency_cm-1": 524, "symmetry": "B2g", "relative_intensity": null, "raman_active": true, "kinetic_energy": "B 74%, C 26%"}, {"frequency_cm-1": 524, "symmetry": "Ag", "relative_intensity": null, "raman_active": true, "kinetic_energy": "C 54%, B 46%"}, {"frequency_cm-1": 538, "symmetry": "B3u (∥ a)", "relative_intensity": 0, "raman_active": false, "kinetic_energy": "B 99%"}, {"frequency_cm-1": 548, "symmetry": "B2g", "relative_intensity": null, "raman_active": true, "kinetic_energy": "B 69%, C 31%"}, {"frequency_cm-1": 550, "symmetry": "B2u (∥ b)", "relative_intensity": 7, "raman_active": false, "kinetic_energy": "B 83%, C 16%"}, {"frequency_cm-1": 566, "symmetry": "B3g", "relative_intensity": null, "raman_active": true, "kinetic_energy": "B 99%"}, {"frequency_cm-1": 587, "symmetry": "B2u (∥ b)", "relative_intensity": 0, "raman_active": false, "kinetic_energy": "B 79%, C 21%"}, {"frequency_cm-1": 589, "symmetry": "B1u (∥ c)", "relative_intensity": 1, "raman_active": false, "kinetic_energy": "B 93%"}, {"frequency_cm-1": 591, "symmetry": "B1g", "relative_intensity": null, "raman_active": true, "kinetic_energy": "B 97%"}, {"frequency_cm-1": 608, "symmetry": "Au", "relative_intensity": null, "raman_active": false, "kinetic_energy": "B 97%"}, {"frequency_cm-1": 617, "symmetry": "B3u (∥ a)", "relative_intensity": 0, "raman_active": false, "kinetic_energy": "B 78%, C 22%"}, {"frequency_cm-1": 622, "symmetry": "B1u (∥ c)", "relative_intensity": 0, "raman_active": false, "kinetic_energy": "B 78%, C 22%"}, {"frequency_cm-1": 624, "symmetry": "Au", "relative_intensity": null, "raman_active": false, "kinetic_energy": "B 100%"}, {"frequency_cm-1": 626, "symmetry": "B2u (∥ b)", "relative_intensity": 0, "raman_active": false, "kinetic_energy": "B 81%, C 19%"}, {"frequency_cm-1": 630, "symmetry": "B3g", "relative_intensity": null, "raman_active": true, "kinetic_energy": "B 94%"}, {"frequency_cm-1": 642, "symmetry": "Au", "relative_intensity": null, "raman_active": false, "kinetic_energy": "B 99%"}, {"frequency_cm-1": 647, "symmetry": "B1g", "relative_intensity": null, "raman_active": true, "kinetic_energy": "B 92%"}, {"frequency_cm-1": 657, "symmetry": "Ag", "relative_intensity": null, "raman_active": true, "kinetic_energy": "B 51%, C 48%"}, {"frequency_cm-1": 679, "symmetry": "B3u (∥ a)", "relative_intensity": 0, "raman_active": false, "kinetic_energy": "B 100%"}, {"frequency_cm-1": 700, "symmetry": "B2u (∥ b)", "relative_intensity": 1, "raman_active": false, "kinetic_energy": "B 74%, C 25%"}, {"frequency_cm-1": 701, "symmetry": "B3u (∥ a)", "relative_intensity": 0, "raman_active": false, "kinetic_energy": "B 80%, C 19%"}, {"frequency_cm-1": 703, "symmetry": "B3g", "relative_intensity": null, "raman_active": true, "kinetic_energy": "B 89%"}, {"frequency_cm-1": 714, "symmetry": "B1u (∥ c)", "relative_intensity": 15, "raman_active": false, "kinetic_energy": "C 51%, B 48%"}, {"frequency_cm-1": 726, "symmetry": "B2u (∥ b)", "relative_intensity": 1, "raman_active": false, "kinetic_energy": "B 66%, C 34%"}, {"frequency_cm-1": 728, "symmetry": "B2g", "relative_intensity": null, "raman_active": true, "kinetic_energy": "B 99%"}, {"frequency_cm-1": 729, "symmetry": "Ag", "relative_intensity": null, "raman_active": true, "kinetic_energy": "B 92%"}, {"frequency_cm-1": 733, "symmetry": "B3g", "relative_intensity": null, "raman_active": true, "kinetic_energy": "B 89%", "motion": "stretches B–B"}, {"frequency_cm-1": 757, "symmetry": "B1u (∥ c)", "relative_intensity": 10, "raman_active": false, "kinetic_energy": "B 61%, C 39%"}, {"frequency_cm-1": 759, "symmetry": "Ag", "relative_intensity": null, "raman_active": true, "kinetic_energy": "B 92%"}, {"frequency_cm-1": 772, "symmetry": "B1g", "relative_intensity": null, "raman_active": true, "kinetic_energy": "B 100%"}, {"frequency_cm-1": 775, "symmetry": "Ag", "relative_intensity": null, "raman_active": true, "kinetic_energy": "B 76%, C 24%"}, {"frequency_cm-1": 782, "symmetry": "B2g", "relative_intensity": null, "raman_active": true, "kinetic_energy": "B 100%"}, {"frequency_cm-1": 787, "symmetry": "B2g", "relative_intensity": null, "raman_active": true, "kinetic_energy": "B 85%, C 15%"}, {"frequency_cm-1": 788, "symmetry": "B3u (∥ a)", "relative_intensity": 5, "raman_active": false, "kinetic_energy": "B 99%", "motion": "stretches B–B"}, {"frequency_cm-1": 788, "symmetry": "B2u (∥ b)", "relative_intensity": 2, "raman_active": false, "kinetic_energy": "B 100%", "motion": "stretches B–B"}, {"frequency_cm-1": 794, "symmetry": "B3g", "relative_intensity": null, "raman_active": true, "kinetic_energy": "B 81%, C 19%"}, {"frequency_cm-1": 794, "symmetry": "B1u (∥ c)", "relative_intensity": 1, "raman_active": false, "kinetic_energy": "B 88%", "motion": "stretches B–B"}, {"frequency_cm-1": 801, "symmetry": "Ag", "relative_intensity": null, "raman_active": true, "kinetic_energy": "B 90%", "motion": "stretches B–B"}, {"frequency_cm-1": 806, "symmetry": "B1g", "relative_intensity": null, "raman_active": true, "kinetic_energy": "B 96%"}, {"frequency_cm-1": 809, "symmetry": "Au", "relative_intensity": null, "raman_active": false, "kinetic_energy": "B 89%", "motion": "stretches B–B"}, {"frequency_cm-1": 818, "symmetry": "Ag", "relative_intensity": null, "raman_active": true, "kinetic_energy": "B 91%", "motion": "stretches B–B"}, {"frequency_cm-1": 822, "symmetry": "Au", "relative_intensity": null, "raman_active": false, "kinetic_energy": "B 70%, C 30%"}, {"frequency_cm-1": 825, "symmetry": "B3g", "relative_intensity": null, "raman_active": true, "kinetic_energy": "B 94%"}, {"frequency_cm-1": 834, "symmetry": "B3u (∥ a)", "relative_intensity": 3, "raman_active": false, "kinetic_energy": "B 78%, C 22%"}, {"frequency_cm-1": 843, "symmetry": "B2u (∥ b)", "relative_intensity": 9, "raman_active": false, "kinetic_energy": "B 99%", "motion": "stretches B–B"}, {"frequency_cm-1": 845, "symmetry": "B1u (∥ c)", "relative_intensity": 1, "raman_active": false, "kinetic_energy": "B 99%", "motion": "stretches B–B"}, {"frequency_cm-1": 857, "symmetry": "B2g", "relative_intensity": null, "raman_active": true, "kinetic_energy": "B 97%", "motion": "stretches B–B"}, {"frequency_cm-1": 862, "symmetry": "B3u (∥ a)", "relative_intensity": 0, "raman_active": false, "kinetic_energy": "B 100%", "motion": "stretches B–B"}, {"frequency_cm-1": 872, "symmetry": "B1g", "relative_intensity": null, "raman_active": true, "kinetic_energy": "B 78%, C 22%", "motion": "stretches B–B"}, {"frequency_cm-1": 878, "symmetry": "Au", "relative_intensity": null, "raman_active": false, "kinetic_energy": "B 95%", "motion": "stretches B–B"}, {"frequency_cm-1": 892, "symmetry": "B3g", "relative_intensity": null, "raman_active": true, "kinetic_energy": "B 91%", "motion": "stretches B–B"}, {"frequency_cm-1": 894, "symmetry": "B2u (∥ b)", "relative_intensity": 0, "raman_active": false, "kinetic_energy": "B 84%, C 16%", "motion": "stretches B–B"}, {"frequency_cm-1": 904, "symmetry": "B1u (∥ c)", "relative_intensity": 3, "raman_active": false, "kinetic_energy": "B 86%", "motion": "stretches B–B"}, {"frequency_cm-1": 913, "symmetry": "B1g", "relative_intensity": null, "raman_active": true, "kinetic_energy": "B 88%", "motion": "stretches B–B"}, {"frequency_cm-1": 929, "symmetry": "B3g", "relative_intensity": null, "raman_active": true, "kinetic_energy": "B 89%", "motion": "stretches B–B"}, {"frequency_cm-1": 948, "symmetry": "Ag", "relative_intensity": null, "raman_active": true, "kinetic_energy": "B 80%, C 20%"}, {"frequency_cm-1": 964, "symmetry": "B2u (∥ b)", "relative_intensity": 6, "raman_active": false, "kinetic_energy": "B 71%, C 29%", "motion": "stretches B–C"}, {"frequency_cm-1": 970, "symmetry": "B3u (∥ a)", "relative_intensity": 100, "raman_active": false, "kinetic_energy": "B 81%, C 19%", "motion": "stretches B–B and B–C"}, {"frequency_cm-1": 976, "symmetry": "B3g", "relative_intensity": null, "raman_active": true, "kinetic_energy": "B 82%, C 18%", "motion": "stretches B–B and B–C"}, {"frequency_cm-1": 978, "symmetry": "B1u (∥ c)", "relative_intensity": 61, "raman_active": false, "kinetic_energy": "B 93%", "motion": "stretches B–B and B–C"}, {"frequency_cm-1": 992, "symmetry": "B2g", "relative_intensity": null, "raman_active": true, "kinetic_energy": "B 77%, C 23%", "motion": "stretches B–B and B–C"}, {"frequency_cm-1": 998, "symmetry": "B1u (∥ c)", "relative_intensity": 51, "raman_active": false, "kinetic_energy": "B 82%, C 18%", "motion": "stretches B–C and B–B"}, {"frequency_cm-1": 1016, "symmetry": "B3g", "relative_intensity": null, "raman_active": true, "kinetic_energy": "B 71%, C 29%"}, {"frequency_cm-1": 1021, "symmetry": "Au", "relative_intensity": null, "raman_active": false, "kinetic_energy": "B 65%, C 35%", "motion": "stretches B–C and B–B"}, {"frequency_cm-1": 1024, "symmetry": "Ag", "relative_intensity": null, "raman_active": true, "kinetic_energy": "B 85%, C 15%", "motion": "stretches B–B"}, {"frequency_cm-1": 1032, "symmetry": "B1g", "relative_intensity": null, "raman_active": true, "kinetic_energy": "B 63%, C 37%", "motion": "stretches B–C and B–B"}, {"frequency_cm-1": 1036, "symmetry": "B2u (∥ b)", "relative_intensity": 18, "raman_active": false, "kinetic_energy": "B 88%", "motion": "stretches B–B"}, {"frequency_cm-1": 1057, "symmetry": "Ag", "relative_intensity": null, "raman_active": true, "kinetic_energy": "B 98%", "motion": "stretches B–B"}, {"frequency_cm-1": 1059, "symmetry": "B2g", "relative_intensity": null, "raman_active": true, "kinetic_energy": "B 100%", "motion": "stretches B–B"}, {"frequency_cm-1": 1074, "symmetry": "Au", "relative_intensity": null, "raman_active": false, "kinetic_energy": "B 98%", "motion": "stretches B–B"}, {"frequency_cm-1": 1077, "symmetry": "B2u (∥ b)", "relative_intensity": 9, "raman_active": false, "kinetic_energy": "B 90%", "motion": "stretches B–B"}, {"frequency_cm-1": 1238, "symmetry": "Ag", "relative_intensity": null, "raman_active": true, "kinetic_energy": "B 100%", "motion": "stretches B–B"}, {"frequency_cm-1": 1241, "symmetry": "B1u (∥ c)", "relative_intensity": 1, "raman_active": false, "kinetic_energy": "B 100%", "motion": "stretches B–B"}]}, "ground_state": {"method": "r²SCAN", "program": "dft", "energy_above_hull_meV_per_atom": 0, "magnetic_order": "none"}, "notes_on_the_results": {"notes": ["The second strongest line, at 241 cm⁻¹, is 85% as strong as the strongest, so a small error could make them change places.", "The Born charges, as means over directions and each element's atoms, are 2.79 for Mg, −0.06 for B and −1.02 for C."]}, "run_times": {"this_property": ["r²SCAN DFPT Γ-point phonons, permittivity and Born charges with their ground state (30 atoms, 75 k-points, 75-point k-mesh for the density and further k-points of its own for the field's response): 52 s on 16 vCPUs (AMD EPYC)."]}}